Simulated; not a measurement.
{"formula": "Mn4GaAlC2", "space_group": "P-6m2", "property": "magnetic moments under pressure", "method": {"name": "r²SCAN, from cells of slightly less and more volume with the shape and atoms relaxed, at 0 K", "program": "dft", "known_error": "In our tests of r²SCAN on three strongly magnetic metals, the net moment's fall with pressure was within 12% of the measured one in two of them, but three times too small in YFe₂, and in 29 crystals whose d ln m/d ln V was 1 or more, another meta-GGA found no magnetic order in half, and typically differed by a factor of two in the rest."}, "notes": ["r²SCAN can give V, Cr or Mn moments that are too large, or that the real metal lacks, and may then make it far too soft. In one test, on ten metals in which a third or more of the atoms were of those elements and had at least 1 μB, three bulk moduli were 24 to 43% below the measured ones, and the rest within 18%.", "The remaining notes are on the crystal's structure and ground state.", "r²SCAN can give a metal moments that are too large, or that the real one lacks, and can choose the wrong order."], "values": {"log_moment_slope_with_log_volume": 0.7, "hydrostatic_bulk_modulus_GPa": 165}, "structure": {"cell": {"a": 2.866, "c": 12.692}, "sites": [["Mn", "2g", 0, 0, 0.3338], ["Mn", "2h", "1/3", "2/3", 0.1632], ["Ga", "1a", 0, 0, 0], ["Al", "1d", "1/3", "2/3", 0.5], ["C", "2i", "2/3", "1/3", 0.2488]], "relaxed_in": "r²SCAN", "starting_structure": "a calculated one, made by putting other elements into a structure from the Materials Project or the Crystallography Open Database and relaxing it with the learned potential PET-OMat"}, "ground_state": {"method": "r²SCAN", "program": "dft", "energy_above_hull_meV_per_atom": 4, "magnetic_order": "antiferromagnetic"}, "notes_on_the_results": {"notes": ["With 2% less and more volume (steps of 0.02 in ln V), and the shape and atoms relaxed, in the same magnetic order, the pressure changes by +3.47 and −3.14 GPa, which is a bulk modulus of 165 GPa. Each 1% of volume changes a by 0.35% and c by 0.30%.", "The integral of the spin density's size, which is 1.46 μB per atom, changes by −1.40% when squeezed and by +1.39% when stretched, so d ln m/d ln V is 0.70."]}, "run_times": {"this_property": ["r²SCAN relaxation in a fixed cell, 7 runs (8 atoms, 1,156 k-points, spin-polarised): from 12 s (1 step) to 27 s (3 steps) on 16 vCPUs (AMD EPYC), summing to 2.5 min."]}}